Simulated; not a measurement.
{"formula": "Sc5In4Al", "space_group": "P4/mmm", "property": "plasma frequency and Fermi velocity", "method": {"name": "r²SCAN", "program": "The DFT code and BoltzTraP2 26.3.1", "known_error": "In our tests on 28 metals, its plasma frequencies missed the measured ones by 13% in the median and were mostly too high, most of all in the magnets Fe and FeSn, at 1.7 and 2.6 times the measured."}, "notes": ["BoltzTraP2 interpolated the bands from 924 irreducible k-points. The sums over the Fermi surface are at 300 K, without spin–orbit coupling. The plasma frequency is Drude's, unscreened. All electrons are taken to have one mean free path λ, which isn't calculated. Correlations that make electrons heavier are left out.", "These are the figures of the magnetic order that is given, and can change much with that order.", "The remaining notes are on the crystal's structure and ground state.", "r²SCAN can give a metal moments that are too large, or that the real one lacks, and can choose the wrong order."], "caution": "The crystal's structure or ground state is in some doubt; see the notes after the results.", "structure": {"cell": {"a": 3.166, "c": 21.619}, "sites": [["Sc", "1a", 0, 0, 0], ["Sc", "2g", 0, 0, 0.2039], ["Sc", "2g", 0, 0, 0.4079], ["In", "2h", 0.5, 0.5, 0.1018], ["In", "2h", 0.5, 0.5, 0.3051], ["Al", "1d", 0.5, 0.5, 0.5]], "relaxed_in": "r²SCAN", "starting_structure": "a calculated one from the Alexandria database"}, "values": {"plasma_frequency_eV": 3.54, "rms_fermi_velocity_1e5_m_per_s": 4.38, "resistivity_times_mean_free_path_1e-16_ohm_m2": 19.1, "lowest_plasma_frequency_eV": 2.98, "highest_plasma_frequency_eV": 3.79, "resistivity_times_mean_free_path_along_best_axis_1e-16_ohm_m2": 16.6, "resistivity_times_mean_free_path_along_worst_axis_1e-16_ohm_m2": 27.1}, "ground_state": {"method": "r²SCAN", "program": "dft", "energy_above_hull_meV_per_atom": 6, "magnetic_order": "antiferromagnetic", "kind_of_order_is_decided_in_this_method": false}, "notes_on_the_results": {"notes": ["The plasma frequency is 3.79 eV in the ab plane and 2.98 along c, with a root mean square of 3.54. On their own k-mesh, these sums have 0.54 states per eV and atom at the Fermi level.", "The resistivity times λ is 16.6 × 10⁻¹⁶ Ω m² in the ab plane and 27.1 along c, with a harmonic mean of 19.1.", "The remaining notes are on the crystal's structure and ground state.", "The crystal's relaxation moved far from the starting structure.", "The magnetic order is undecided, since the lowest states are too close to rank with confidence."]}, "run_times": {"this_property": ["r²SCAN single point with band energies, 10 runs (20 atoms, 256 k-points, spin-polarised): from 34 s (bands at 42 k-points) to 2.7 min (bands at 462 k-points) on 16 vCPUs, summing to 15 min.", "BoltzTraP2, band interpolation and Boltzmann transport, 5 runs (20 atoms): from 9 s (32 bands, 198 irreducible k-points) to 19 s (34 bands, 924 irreducible k-points) on 4 vCPUs (AMD EPYC), summing to 64 s.", "Together these used 4.2 vCPU-hours."]}}